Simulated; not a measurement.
{"formula": "K3Ta3O6(BO3)2", "space_group": "P-62m", "property": "Seebeck coefficient against doping and temperature", "of": {"carriers": "holes"}, "method": {"name": "Boltzmann equation at a constant relaxation time, on r²SCAN's bands with spin–orbit coupling", "program": "The DFT code and BoltzTraP2 26.3.1", "known_error": "In our only tests with gaps over 1 eV in r²SCAN, on three oxides and TiCoSb, whose gaps reach 2.2 eV, it fell short of all 14 measured coefficients, typically by a third."}, "notes": ["BoltzTraP2 interpolated the bands from 66 k-points that symmetry leaves distinct, and misses further points near the edges by about 4 meV.", "Each mass is that of one parabolic band with as many holes and the same conductivity or Seebeck coefficient.", "The values without an axis are for grains of all orientations side by side.", "While one sign of carrier conducts, the coefficient depends on how the relaxation time changes with energy, and not on its length. The second set of values has scattering in proportion to the density of states, which in doped crystals missed measurements by more, nearly always falling short, and sometimes had the wrong sign.", "Doping only moves the Fermi level in the static crystal's bands, which is crude at 10²¹ per cm³. Phonon drag and polarons are left out, and whether the crystal can be so doped or so heated isn't calculated.", "The remaining notes are on the crystal's structure and ground state.", "In a wide-gap oxide of Ti, V, Nb, Ta, Mo or W, the gap in r²SCAN is typically 0 to 15% below the measured edge of absorption, by our tests."], "caution": "Some of these results are doubtful; see the notes after them.", "structure": {"cell": {"a": 8.804, "c": 3.904}, "sites": [["K", "3f", 0.4045, 0, 0], ["Ta", "3g", 0.7537, 0, 0.5], ["B", "2d", "1/3", "2/3", 0.5], ["O", "3f", 0.7367, 0, 0], ["O", "3g", 0.1802, 0, 0.5], ["O", "6k", 0.1879, 0.6846, 0.5]], "relaxed_in": "r²SCAN", "starting_structure": "a measured one from the Crystallography Open Database"}, "values": {"net_doping_per_cm3": [1e+18, 1e+19, 1e+20, 1e+21], "seebeck_coefficient_microvolt_per_K": {"300 K": [764, 566, 367, 164], "600 K": [824, 626, 427, 230], "900 K": [872, 674, 476, 280]}, "seebeck_coefficient_with_scattering_by_density_of_states_microvolt_per_K": {"300 K": [749, 550, 352, 145], "600 K": [798, 600, 402, 203], "900 K": [860, 662, 464, 270]}, "seebeck_coefficient_by_axis_microvolt_per_K": {"a": {"300 K": [783, 585, 385, 176], "600 K": [838, 639, 441, 243], "900 K": [882, 683, 485, 288]}, "c": {"300 K": [756, 558, 359, 157], "600 K": [817, 618, 420, 224], "900 K": [867, 669, 470, 275]}}, "conductivity_over_relaxation_time_1e18_per_ohm_m_s": {"300 K": [0.0054, 0.054, 0.54, 5.4], "600 K": [0.0045, 0.045, 0.44, 4.3], "900 K": [0.0038, 0.038, 0.38, 3.7]}, "conductivity_over_relaxation_time_by_axis_1e18_per_ohm_m_s": {"a": {"300 K": [0.0024, 0.024, 0.24, 2.6], "600 K": [0.0023, 0.023, 0.23, 2.2], "900 K": [0.002, 0.02, 0.2, 2.0]}, "c": {"300 K": [0.011, 0.11, 1.1, 11], "600 K": [0.0088, 0.088, 0.88, 8.3], "900 K": [0.0073, 0.073, 0.73, 7.0]}}, "fermi_level_below_the_valence_band_top_eV": {"300 K": [-0.17, -0.11, -0.05, 0.02], "600 K": [-0.39, -0.27, -0.15, -0.03], "900 K": [-0.63, -0.45, -0.27, -0.09]}, "conductivity_mass_in_electron_masses": {"300 K": [5.2, 5.2, 5.2, 5.2], "600 K": [6.3, 6.3, 6.4, 6.6], "900 K": [7.4, 7.4, 7.5, 7.7]}, "seebeck_mass_in_electron_masses": {"300 K": [8.1, 8.1, 8.0, 6.9], "600 K": [6.5, 6.5, 6.4, 6.2], "900 K": [6.3, 6.3, 6.3, 6.2]}, "highest_power_factor_over_relaxation_time_1e10_W_per_m_K2_s": {"300 K": 15, "600 K": 23, "900 K": 29}, "doping_at_that_power_factor_per_cm3": {"300 K": 8e+20, "600 K": 1e+21, "900 K": 1e+21}, "seebeck_coefficient_at_that_power_factor_microvolt_per_K": {"300 K": 184, "600 K": 230, "900 K": 280}, "gap_of_these_bands_eV": 3.22}, "ground_state": {"method": "r²SCAN", "program": "dft", "energy_above_hull_meV_per_atom": 0, "magnetic_order": "none"}, "notes_on_the_results": {"notes": ["The holes are so heavy that they may hop rather than move in bands, which the calculation assumes.", "The bands have a gap of 3.22 eV, against a gap of 3.25 eV without spin–orbit coupling.", "Within 0.3 eV of their top, the valence bands have maxima at A (one valley, shared by 2 bands), at L (3 valleys, 0.02 eV lower), at Γ (one valley, 0.09 eV lower), at A (one valley, 0.12 eV lower) and further off at other points. Valleys with a barrier of under 15 meV between them count as one.", "The highest power factor is sought among the dopings of 10¹⁷ to 10²¹ per cm³ that give the coefficient the carriers' own sign, and leave the Fermi level within 0.5 eV of the gap. At 600 and 900 K it is still rising at one of those limits."]}, "run_times": {"this_property": ["r²SCAN+SOC single point with band energies, 3 runs (20 atoms, 54 k-points): from 17 s (bands at 30 k-points) to 36 s (bands at 66 k-points) on 16 vCPUs (AMD EPYC), summing to 73 s.", "BoltzTraP2, band interpolation and Boltzmann transport (20 atoms, 32 bands, 66 irreducible k-points): 8 s on 4 vCPUs (AMD EPYC).", "BoltzTraP2, band interpolation and search for valleys (20 atoms, 32 bands, 66 irreducible k-points): 3 s on 4 vCPUs (AMD EPYC).", "Together these used 20 vCPU-minutes."]}}